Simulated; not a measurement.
{"material": "amorphous SiO₂/largely crystalline HfO₂ with an oxide layer of 50% Hg and 50% Mo", "family": "dipole layers between amorphous silica and largely crystalline hafnia", "design": {"dopant": "Mo", "codopant": "Hg", "share": 50}, "added_cations_1e14_per_cm2": {"Hg": 3.63, "Mo": 3.63}, "method": "Learned potentials made this structure. NEP89 quenched the two films, and PET-MAD relaxed them, and then, with every mass set to 25 u, melted the middle of the stack at 5000 K, held it at 3200 K for 4.5 ps, cooled it to 1400 K in 9 ps and then to 100 K, and relaxed it. r²SCAN at 500 eV (PAW, Γ point, dipole correction) then relaxed it for up to 12 steps, towards 0.12 eV/Å. Atoms tagged 0 stayed where the potentials put them, and those tagged 2 moved as one body. The undoped stacks' and crystalline oxides' values were calculated beforehand in the DFT code, with the same PAW files. A threshold shift is the vacuum step of a blank, which is the same stack with a layer of HfO₂, less this stack's.", "check_against_measurements": "This method missed its check: for six elements, differences between mean shifts were 0.32 V off, where 0.25 was allowed and predicting no change gives 0.44. That supports a large change's direction, and not its size. The other quantities are unchecked. No measured shift was compared for Hg. No measured shift was compared for Mo.", "limits": "There is no silicon channel, gate metal or fixed charge, and the layer was put at the interface by hand. The potentials have no explicit long-range electrostatics. PET-MAD's energies favour large dipoles more than r²SCAN's do, so it probably exaggerates differences between layers. The slab's free faces can set its gap. The melt's height is fixed by an assumed volume for each oxide, which the added thickness mostly repeats.", "note": "This is one small glass. Its step scatters from glass to glass by 0.6 to 1.2 V, depending on the layer, so only the mean of many is a prediction. A state's shares are as the DFT code divides it among the atoms, and another division would give other shares.", "zero_of_the_shifts": "The blank only adds HfO₂ to HfO₂, which should shift nothing, yet its vacuum step lies 0.26 ± 0.05 V from that of the stack with no layer, for an unknown cause. So the zero of these shifts is unsure by about that much, and those from the blank were mostly more negative than the measured ones.", "threshold_shift_of_all_cells_V": {"mean": -0.669, "standard_error": 0.073, "cells": 98, "mean_from_the_stack_with_no_layer": -0.416}, "r2SCAN": {"vacuum_step_hafnia_less_silica_eV": -0.077, "slab_gap_eV": 1.913, "highest_filled_state_shares": {"O": 0.96, "Si": 0.0, "Hf": 0.04, "Mo": 0.0, "Hg": 0.0}, "lowest_empty_state_shares": {"O": 0.38, "Si": 0.0, "Hf": 0.02, "Mo": 0.56, "Hg": 0.03}, "threshold_shift_V": -1.745, "largest_force_left_eV_per_angstrom": 0.133, "dopants": {"Hg": {"effective_coordination_number": 2.01, "oxygen_bond_angstrom": 1.992, "share_of_its_oxygens_on_Si": 0.5, "share_of_its_oxygens_on_Hf": 0.25}, "Mo": {"effective_coordination_number": 4.25, "oxygen_bond_angstrom": 1.803, "share_of_its_oxygens_on_Si": 0.06, "share_of_its_oxygens_on_Hf": 0.61}}, "Si_O_Si_bridges": 45, "oxygens_on_one_Si": 6, "O_O_bonds": 0}, "structure_from_the_learned_potentials": {"cell_angstrom": [10.5, 10.5, 30.0], "elements": "O O Si O O O O O O Si Si Si Si O O Si O Si O O O Si Si O O Si O O Si O O O O Si O Si Si O O Si O O O O O O O O Si O O O Si O O O O Si Si Si Si O Si Si O O O O O Si O O Hf O O Hf O Hf Hf O O O Hf Hf O O Hf O Hf O Hf O O O Hf O Hf O O O O O Hf O O O O O O O O O O O O O O O O Hf O O Hf Hf O O O Hf O O Hf Hf O O O Hf O O Hf Hf O Hf Hf Hf O O Mo O O O Mo O Hg Hg O O O O O Mo Hg O Mo Hg O O O O", "tags": "110010010100100011101110111010101001111001101001011001010110000100111010212121212121211122222212111112212222111211112111111211222211222212212122111111111111111111111111", "positions_angstrom": [[0.445, 3.165, 12.613], [4.44, 8.353, 9.914], [0.344, 5.976, 6.209], [9.718, 9.804, 5.397], [5.931, 3.945, 12.438], [4.152, 6.838, 7.895], [7.251, 0.693, 5.281], [9.625, 4.823, 10.983], [0.529, 8.757, 7.516], [6.774, 10.214, 11.405], [0.458, 9.596, 8.888], [3.5, 6.407, 6.468], [5.678, 5.344, 11.565], [6.832, 5.11, 6.759], [0.654, 3.058, 7.94], [5.507, 4.121, 6.627], [6.827, 10.328, 9.785], [9.489, 8.912, 11.26], [8.004, 5.764, 9.114], [6.113, 8.684, 7.901], [1.915, 2.506, 10.118], [5.258, 3.324, 9.684], [8.541, 5.964, 10.632], [4.323, 5.068, 6.012], [0.393, 9.267, 12.045], [1.897, 9.445, 11.404], [3.119, 2.729, 12.601], [5.189, 3.599, 8.135], [0.636, 2.104, 9.231], [5.562, 2.706, 5.755], [4.787, 6.616, 12.004], [8.28, 10.356, 7.485], [6.454, 1.178, 12.061], [6.818, 10.139, 8.168], [4.544, 0.043, 5.365], [2.988, 1.945, 11.188], [6.905, 2.725, 11.813], [5.632, 9.206, 11.973], [9.6, 9.406, 9.724], [5.759, 1.071, 5.918], [3.595, 9.379, 7.516], [5.33, 8.141, 20.529], [7.176, 5.918, 11.479], [9.48, 6.137, 7.138], [6.779, 2.993, 10.197], [8.721, 3.647, 7.489], [3.735, 7.748, 5.506], [1.688, 9.108, 9.826], [0.486, 8.895, 5.882], [9.897, 2.299, 10.259], [9.271, 7.319, 11.116], [1.92, 6.02, 6.686], [4.563, 8.34, 8.32], [8.403, 2.908, 12.308], [1.916, 9.595, 5.437], [4.87, 4.787, 10.289], [0.292, 7.362, 5.312], [4.493, 8.142, 11.515], [7.487, 2.153, 15.79], [8.717, 0.44, 6.013], [3.476, 9.358, 5.887], [0.119, 4.393, 5.73], [10.071, 3.192, 6.724], [9.766, 3.304, 11.543], [9.642, 1.796, 6.012], [0.574, 0.648, 8.512], [2.993, 8.456, 12.069], [2.554, 0.417, 11.524], [6.591, 2.486, 14.519], [8.234, 5.179, 7.626], [8.224, 9.668, 11.922], [5.866, 0.78, 7.515], [6.528, 5.905, 23.192], [7.503, 10.447, 18.415], [4.78, 7.018, 22.901], [5.985, 4.56, 17.444], [6.527, 4.532, 24.664], [4.833, 4.48, 20.515], [1.281, 3.241, 24.292], [1.588, 7.941, 17.443], [3.03, 4.532, 24.663], [0.073, 4.937, 15.658], [8.28, 8.491, 24.288], [1.34, 4.983, 20.526], [1.282, 9.746, 22.705], [2.606, 3.292, 20.295], [8.438, 10.407, 20.318], [10.158, 0.596, 21.099], [3.028, 5.905, 23.189], [3.029, 9.782, 24.664], [10.03, 0.658, 23.188], [10.029, 4.534, 24.665], [3.03, 2.091, 24.719], [6.53, 7.341, 24.717], [9.724, 7.324, 19.434], [1.281, 4.496, 22.708], [2.847, 7.042, 18.607], [8.055, 6.053, 19.233], [6.856, 3.961, 19.2], [4.787, 0.589, 18.774], [4.9, 4.798, 15.695], [8.278, 4.496, 22.709], [8.28, 3.241, 24.292], [0.023, 3.326, 20.598], [10.03, 2.093, 24.716], [3.029, 7.341, 24.714], [4.78, 1.77, 22.901], [10.03, 7.344, 24.716], [8.027, 8.314, 20.256], [6.365, 5.751, 21.07], [3.857, 7.125, 16.788], [8.278, 9.746, 22.704], [8.241, 2.001, 19.94], [10.088, 9.349, 19.087], [2.962, 0.631, 21.114], [4.528, 3.425, 18.405], [8.279, 7.021, 22.9], [3.181, 5.746, 20.994], [6.469, 0.273, 20.879], [6.304, 1.896, 19.232], [2.062, 5.01, 18.41], [1.557, 1.357, 18.722], [8.614, 4.09, 20.283], [6.529, 0.655, 23.191], [2.761, 2.493, 16.261], [5.089, 5.936, 18.821], [10.029, 9.784, 24.658], [1.281, 8.491, 24.288], [4.779, 9.743, 22.707], [1.281, 1.773, 22.901], [4.483, 10.045, 20.417], [1.282, 1.728, 20.668], [4.78, 4.494, 22.706], [6.53, 2.091, 24.717], [6.53, 9.782, 24.663], [4.78, 8.489, 24.29], [2.651, 6.086, 14.224], [8.279, 1.772, 22.9], [3.029, 0.656, 23.192], [2.62, 3.117, 18.141], [1.279, 7.021, 22.899], [1.349, 9.723, 18.16], [10.029, 5.906, 23.192], [4.78, 3.24, 24.29], [5.228, 7.407, 14.454], [7.774, 8.452, 15.969], [4.131, 6.385, 15.207], [9.881, 5.753, 20.97], [1.162, 6.942, 19.81], [7.779, 0.539, 15.833], [9.402, 5.153, 16.883], [9.677, 4.15, 18.35], [10.487, 1.455, 15.981], [1.495, 4.639, 13.426], [5.296, 9.841, 16.095], [7.64, 5.187, 16.419], [3.049, 9.005, 19.259], [4.365, 2.12, 10.312], [1.283, 10.485, 16.343], [6.551, 7.222, 19.631], [3.905, 0.817, 16.36], [8.978, 2.818, 15.852], [6.948, 9.656, 16.779], [4.635, 2.452, 13.94], [9.738, 6.815, 17.472], [6.397, 8.048, 18.077], [6.602, 2.545, 17.117], [5.399, 2.665, 20.773]]}, "structure_after_r2SCAN": {"cell_angstrom": [10.5, 10.5, 30.0], "elements": "O O Si O O O O O O Si Si Si Si O O Si O Si O O O Si Si O O Si O O Si O O O O Si O Si Si O O Si O O O O O O O O Si O O O Si O O O O Si Si Si Si O Si Si O O O O O Si O O Hf O O Hf O Hf Hf O O O Hf Hf O O Hf O Hf O Hf O O O Hf O Hf O O O O O Hf O O O O O O O O O O O O O O O O Hf O O Hf Hf O O O Hf O O Hf Hf O O O Hf O O Hf Hf O Hf Hf Hf O O Mo O O O Mo O Hg Hg O O O O O Mo Hg O Mo Hg O O O O", "tags": "110010010100100011101110111010101001111001101001011001010110000100111010212121212121211122222212111112212222111211112111111211222211222212212122111111111111111111111111", "positions_angstrom": [[0.346, 2.914, 12.522], [4.445, 8.312, 9.92], [0.344, 5.976, 6.209], [9.718, 9.804, 5.397], [5.847, 3.867, 12.525], [4.152, 6.838, 7.895], [7.251, 0.693, 5.281], [9.568, 4.761, 11.027], [0.529, 8.757, 7.516], [6.753, 10.191, 11.41], [0.458, 9.596, 8.888], [3.5, 6.407, 6.468], [5.619, 5.293, 11.665], [6.832, 5.11, 6.759], [0.654, 3.058, 7.94], [5.507, 4.121, 6.627], [6.809, 10.327, 9.788], [9.465, 8.874, 11.25], [7.998, 5.736, 9.125], [6.113, 8.684, 7.901], [1.816, 2.514, 10.156], [5.184, 3.33, 9.693], [8.493, 5.91, 10.662], [4.323, 5.068, 6.012], [0.376, 9.216, 12.026], [1.882, 9.432, 11.404], [3.069, 2.741, 12.603], [5.189, 3.599, 8.135], [0.578, 2.101, 9.227], [5.562, 2.706, 5.755], [4.788, 6.613, 12.1], [8.28, 10.356, 7.485], [6.376, 1.135, 12.087], [6.818, 10.139, 8.168], [4.544, 0.043, 5.365], [2.911, 1.95, 11.198], [6.796, 2.684, 11.826], [5.632, 9.162, 11.978], [9.601, 9.363, 9.714], [5.759, 1.071, 5.918], [3.595, 9.379, 7.516], [4.546, 7.412, 21.252], [7.132, 5.812, 11.507], [9.48, 6.137, 7.138], [6.69, 2.973, 10.222], [8.721, 3.647, 7.489], [3.735, 7.748, 5.506], [1.695, 9.118, 9.82], [0.486, 8.895, 5.882], [9.775, 2.265, 10.182], [9.196, 7.287, 11.125], [1.92, 6.02, 6.686], [4.563, 8.34, 8.32], [8.296, 2.858, 12.315], [1.916, 9.595, 5.437], [4.814, 4.768, 10.362], [0.292, 7.362, 5.312], [4.482, 8.107, 11.525], [6.61, 1.445, 16.448], [8.717, 0.44, 6.013], [3.476, 9.358, 5.887], [0.119, 4.393, 5.73], [10.071, 3.192, 6.724], [9.647, 3.209, 11.51], [9.642, 1.796, 6.012], [0.574, 0.648, 8.512], [2.986, 8.451, 12.066], [2.507, 0.416, 11.548], [6.086, 1.954, 15.027], [8.234, 5.179, 7.626], [8.215, 9.664, 11.909], [5.866, 0.78, 7.515], [5.651, 5.183, 23.888], [6.676, 9.718, 19.061], [3.902, 6.296, 23.597], [5.174, 3.815, 18.118], [5.65, 3.81, 25.36], [3.945, 3.762, 21.264], [0.404, 2.519, 24.988], [0.89, 7.191, 18.037], [2.153, 3.81, 25.359], [-0.763, 4.117, 16.364], [7.402, 7.77, 24.984], [0.487, 4.216, 21.194], [0.405, 9.025, 23.402], [1.788, 2.515, 21.081], [7.586, 9.658, 21.031], [9.302, -0.183, 21.8], [2.151, 5.183, 23.886], [2.152, 9.06, 25.36], [9.152, -0.064, 23.884], [9.152, 3.813, 25.361], [2.152, 1.369, 25.415], [5.652, 6.619, 25.413], [8.899, 6.553, 20.1], [0.404, 3.774, 23.404], [2.071, 6.256, 19.235], [7.226, 5.327, 19.934], [6.289, 3.158, 19.609], [3.883, -0.034, 19.57], [4.061, 4.035, 16.331], [7.4, 3.774, 23.405], [7.402, 2.519, 24.988], [-0.836, 2.562, 21.355], [9.152, 1.371, 25.412], [2.151, 6.619, 25.411], [3.902, 1.048, 23.598], [9.152, 6.622, 25.412], [7.204, 7.578, 20.936], [5.529, 4.994, 21.733], [3.25, 6.427, 17.439], [7.4, 9.024, 23.4], [7.448, 1.214, 20.616], [9.307, 8.557, 19.756], [2.101, -0.131, 21.817], [3.818, 2.683, 19.306], [7.402, 6.299, 23.597], [2.296, 5.025, 21.711], [5.613, -0.454, 21.563], [5.486, 1.196, 19.933], [1.405, 4.175, 19.102], [0.746, 0.571, 19.45], [7.763, 3.314, 21.019], [5.652, -0.066, 23.888], [2.148, 1.69, 17.055], [4.274, 5.178, 19.529], [9.151, 9.062, 25.354], [0.403, 7.77, 24.984], [3.902, 9.021, 23.403], [0.404, 1.051, 23.597], [3.626, 9.283, 21.133], [0.41, 0.957, 21.385], [3.903, 3.772, 23.402], [5.653, 1.369, 25.414], [5.653, 9.06, 25.359], [3.903, 7.767, 24.986], [1.911, 5.607, 14.919], [7.402, 1.05, 23.596], [2.152, -0.066, 23.888], [1.929, 2.26, 18.919], [0.402, 6.299, 23.596], [0.556, 8.939, 18.833], [9.151, 5.185, 23.888], [3.903, 2.518, 24.986], [4.664, 6.479, 14.998], [7.155, 7.73, 16.753], [3.46, 5.675, 15.861], [9.049, 5.022, 21.671], [0.34, 6.121, 20.368], [6.816, -0.181, 16.429], [8.601, 4.382, 17.604], [9.0, 3.517, 19.138], [9.56, 0.686, 16.895], [1.076, 4.248, 13.757], [4.486, 8.937, 16.788], [6.826, 4.445, 17.124], [2.267, 8.197, 19.954], [4.267, 2.125, 10.284], [0.386, 9.74, 17.047], [5.736, 6.476, 20.33], [3.226, 0.022, 16.943], [8.082, 2.059, 16.815], [6.172, 8.882, 17.464], [4.425, 2.225, 14.0], [8.942, 6.066, 18.129], [5.6, 7.32, 18.774], [5.525, 1.766, 17.63], [4.991, 2.144, 21.578]]}, "run_times": ["melt and quench of 2 cells with the learned potential PET-MAD, 64 runs (168 atoms): 3,523 to 6,731 s each on 4 vCPUs (AMD EPYC, Intel Xeon).", "r²SCAN relaxation, 121 runs (168 atoms): 166 to 1,417 s each on 16 vCPUs (AMD EPYC, Intel Xeon).", "HSE06 single point, 3 runs (168 atoms): 482 to 1,076 s each on 16 vCPUs (AMD EPYC, Intel Xeon)."]}